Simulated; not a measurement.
{"formula": "Ti4BBi2", "space_group": "I4/mcm", "property": "Bader charges", "method": {"name": "r²SCAN, with Bader's analysis of the density", "program": "our DFT code", "known_error": "In our tests on over 100 crystals, our DFT code's and VASP's mean charges of an element differed by 0.01 e in the median, and by about 0.3 e at most, in perchlorates, where our DFT code's match a calculation with all the electrons."}, "notes": ["A Bader charge is not an oxidation state: in a salt it's usually smaller, and in an alloy it also counts how the atoms share the space.", "Our own script averages the atoms' charges, and gives any maximum of the density on a bond between two like atoms of a non-metal or metalloid to those atoms.", "Electrons between the atoms, as in an electride, count as an atom's unless the density has a maximum there.", "The values leave out spin–orbit coupling."], "caution": "The crystal's structure or ground state is in some doubt; see the notes after the results.", "structure": {"cell": {"a": 10.391, "c": 4.806}, "sites": [["Ti", "16k", 0.0732, 0.184, 0], ["B", "4a", 0, 0, 0.25], ["Bi", "8h", 0.1426, 0.6426, 0]], "relaxed_in": "r²SCAN", "starting_structure": "a calculated one from the Alexandria database"}, "values": {"mean_charges_e": {"Ti": 1.07, "B": -1.86, "Bi": -1.21}, "mean_basin_volumes_Å3": {"Ti": 12.0, "B": 13.8, "Bi": 34.0}}, "ground_state": {"method": "r²SCAN", "program": "our DFT code", "energy_above_hull_meV_per_atom": 15, "magnetic_order": "antiferromagnetic", "kind_of_order_is_decided_in_this_method": false}, "notes_on_the_results": {"notes": ["The remaining notes are on the crystal's structure and ground state.", "The crystal lies 15 meV per atom above another structure of this formula, one built by analogy with a form of Ti₄BeBi₂, in space group I4/m.", "The magnetic order is undecided, since the lowest states are too close to rank with confidence. DFT often gives a metal weak moments that the real one lacks, so this one's may not be real."]}, "run_times": {"this_property": ["Our DFT code, r²SCAN single point with Bader charges (28 atoms, 180 k-points, spin-polarised): 69 s on 16 vCPUs (AMD EPYC)."]}}